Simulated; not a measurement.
{"formula": "Ac2Ag2In", "space_group": "Cmmm", "property": "relaxed structure and formation energy", "method": {"name": "r²SCAN", "program": "dft", "known_error": "On alloys and other crystals with few anions or none in our tests, it missed measured formation enthalpies by 0.05 eV per atom and volumes by 1.5% on average."}, "notes": ["A learned potential took the relaxation's first steps, and DFT finished it. No distortion of lower symmetry was looked for, except any that an order of spins or orbitals brings, so the crystal may be unstable against one.", "The values with spin–orbit coupling rest on a further run, with no atom moved. All the others leave it out.", "The hull is built from a list of measured and predicted phases of these elements, in the same method. Most of those were relaxed by a learned potential and then loosely by DFT, which in a few left the potential's cell as it was.", "In our tests the cohesive energies of 22 transition metals missed by 0.4 eV per atom on average, and a compound carries its elements' errors in proportion.", "The states at the Fermi level are averaged over about 0.1 eV.", "The formation energy is relative to fcc Ac, fcc Ag and tetragonal In.", "Our list of phases has no other structure of this formula, so none was compared.", "Actinium has no stable isotope, so this crystal is radioactive."], "values": {"formation_energy_eV_per_atom": -0.422, "energy_above_hull_meV_per_atom": 15, "cohesive_energy_eV_per_atom": 3.46, "band_gap_eV": 0.0, "states_at_fermi_level_per_eV_per_atom": 0.59, "unenhanced_sommerfeld_coefficient_mJ_per_K2_per_mol_of_atoms": 1.4, "density_g_per_cm3": 8.79, "volume_Å3_per_atom": 29.64, "magnetic_order": "none", "formation_energy_with_spin_orbit_eV_per_atom": -0.424, "band_gap_with_spin_orbit_eV": 0.0, "states_at_fermi_level_with_spin_orbit_per_eV_per_atom": 0.6, "dimensions_of_bonding": 3, "is_polar": false, "nearest_neighbours_Å": {"Ag–Ag": 2.85, "Ag–In": 3.09, "Ac–Ag": 3.34}, "neighbours": {"Ac": "6 Ag (4 at 3.34 and 2 at 3.40 Å), 4 In at 3.65 Å and 3 Ac (1 at 3.81 and 2 at 4.01 Å)", "Ag": "2 Ag at 2.85 Å, 1 In at 3.09 Å and 6 Ac (4 at 3.34 and 2 at 3.40 Å)", "In": "2 Ag at 3.09 Å (180° apart) and 8 Ac at 3.65 Å"}, "lowest_mixture_of_other_formulas": [{"formula": "AcAg2", "space_group": "P6/mmm", "share_of_atoms": 0.6, "formation_energy_eV_per_atom": -0.319, "structure_is_by_analogy": true}, {"formula": "AcIn", "space_group": "Cmcm", "share_of_atoms": 0.4, "formation_energy_eV_per_atom": -0.612, "structure_is_from": "Alexandria"}], "energy_above_that_mixture_meV_per_atom": 15}, "structure": {"cell": {"a": 4.778, "b": 15.484, "c": 4.007}, "sites": [["Ac", "4i", 0, 0.1229, 0], ["Ag", "4j", 0, 0.3004, 0.5], ["In", "2c", 0.5, 0, 0.5]], "relaxed_in": "r²SCAN", "before_relaxation": {"source": "a guess, made by putting other elements into another crystal's structure, and relaxing or resizing it with learned potentials", "space_group": "Cmmm", "cell": {"a": 4.763, "b": 15.455, "c": 4.028}, "sites": [["Ac", "4i", 0, 0.123, 0], ["Ag", "4j", 0, 0.2982, 0.5], ["In", "2c", 0.5, 0, 0.5]]}}, "notes_on_the_results": {"notes": ["The relaxed crystal is itself among the listed phases, one built by analogy with a form of Sm₂Ni₂In.", "No lower state came from starting with parallel or opposed spins."]}, "run_times": {"relaxation_and_ground_state": ["The learned potential PET-MAD, first guess at the structure, which DFT may not use (5 atoms): 18 s on 4 vCPUs (AMD EPYC).", "r²SCAN single point, 12 runs: from 11 s (5 atoms, 224 k-points, light settings) to 2.0 min (5 atoms, 224 k-points, spin-polarised, light settings) on 4 vCPUs (Intel Xeon), summing to 9.5 min.", "r²SCAN single point, 2 runs (10 atoms, spin-polarised, light settings): 23 s (120 k-points) and 28 s (144 k-points) on 16 vCPUs (Intel Xeon).", "r²SCAN relaxation (5 atoms, 280 k-points, 6 steps): 55 s on 4 vCPUs (Intel Xeon).", "r²SCAN relaxation (5 atoms, 576 k-points, 5 steps): 37 s on 16 vCPUs (Intel Xeon).", "r²SCAN single point with band energies (5 atoms, 320 k-points, bands at 261 k-points): 44 s on 4 vCPUs (Intel Xeon).", "r²SCAN single point with density of states (5 atoms, 140 k-points, 1,120-point k-mesh for the density of states): 27 s on 4 vCPUs (Intel Xeon).", "r²SCAN+SOC single point with density of states (5 atoms, 140 k-points, 1,120-point k-mesh for the density of states): 39 s on 16 vCPUs (AMD EPYC).", "Together these used 82 vCPU-minutes."]}}